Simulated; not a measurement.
{"series": "Guests put into the same voids of amorphous WN, in which only the guest changes", "guest": "Pt", "host": "amorphous WN", "what": "One extra Pt atom, put in turn into each cell's roomiest void and the roomiest that lies 4.5 Å or more from that, and the lowest way that was found out of the place in which it comes to rest. That can be the site of a host atom, which it has pushed away. These are single hops, often uphill or with neighbours moving too, and not a path across the film.", "method": "Plane-wave PAW DFT in our DFT code, in neutral cells at the host's own lattice, with a Gaussian smearing of 0.1 eV and no vibrational terms. r²SCAN relaxed the atoms to about 0.025 eV/Å, and ran climbing-image elastic bands to 0.06, at the one k-point (¼, ¼, ¼) and without the program's default test that a top has only one unstable direction. Its energies are single points with a search for lower electronic states, on a shifted 2×2×2 mesh, with a smooth cutoff centred on 570 eV, and are extrapolated to no smearing. PBEsol and RPBE have the same structures, scaled to the host's volume in that functional, with no relaxation or search of their own, so a very low barrier can come out negative. They start from r²SCAN's state, or for a foreign guest from V to Ni afresh, with a moment on it.", "search": "The learned potential PET-MAD-S 1.6 let the guest fall, up to six times, to any lower state that it found within 2 Å or behind a barrier under 0.3 eV. It then pulled it in up to 16 directions until it rested in a well 2 Å or more away, and relaxed up to six of those paths. r²SCAN ran up to four of the lowest. From r²SCAN's start, another learned potential then made bands to up to 32 points around the guest, and r²SCAN ran up to three of the lowest. Where r²SCAN met a lower start, both searches proposed again from there, for up to six rounds in all. r²SCAN's lowest band from the last start that moves the guest 1.8 Å or more is given, with any that ends in a well preferred. In 1 of the voids a like guest's result pointed to a much lower path or site, so its path, or its whole structure with this guest in its place, was tried too, with more rounds from any lower start. ", "definitions": "The solution energy is the cell's with the guest, less the host's and that of an atom of the guest's element. Where the host relaxed to a lower state once the guest was taken out, that state is the reference (host_settled_by_eV). The barrier is the path's top over its start, and the top over the element is the sum of those two. Any settling of the glass along the path counts in its top and end. An element's reference is its crystal, relaxed in each functional: face-centred cubic Pt. A rate is (kT/h) exp(−barrier/kT), with that prefactor assumed, for a guest that is already at the start. It ignores the hop back, and so is no rate of diffusion. Neighbours lie within 0.45 Å of the sum of the two covalent radii. Charges and volumes are Bader's, and are null where the program warned of unstable basins at or beside the guest, and for Be, whose charges proved erratic. Moments are Hirshfeld's, and in a host that is otherwise no magnet a small one on the cell alone may be an artefact. atoms_near lists those within 3.6 Å of the guest, by their x, y and z from it in Å. band is at the one k-point, and gives each image's distance of the guest from its start in Å, and its energy in eV. Of the other bands, an unfinished one was usually stopped as too high, so its top is no saddle, and one to no well ends under 0.05 eV below its top. band's_warnings are the program's own codes. estimated_change_at_a_relaxed_volume_eV comes from the pressures and the bulk modulus, and isn't included in any value.", "lab_check": "This missed its check. It rests on three loose measurements of Cu's activation energy, with a mark of 25% on average. The last probably includes the energy of solution, and our mean top over the element is 58% under it. We found no value that we could use for amorphous Ta–N, Ta–Si–N, Ti–Si–N, W–N or a carbide. In 32 scored cases in metallic glasses the same barrier was on average 53% off, and too low in all. So these single hops' barriers and rates shouldn't be taken for those of long-range diffusion. No solution energy was checked.", "known_errors": "Sites differ, so in nitrides and carbides a case's mean solution energy has a standard error of about 0.24 eV (34% of its typical size), and its mean barrier one of 0.23 eV (18%). In other hosts those are 0.16 eV (26%) and 0.18 eV (16%). A missed path leaves a barrier too high, and a missed site leaves a solution energy too high and usually its barrier too low. A settling of the glass that no run exposed counts as binding, and leaves a solution energy too low. The later rounds of the search lowered the first round's top by over 0.1 eV in 161 of 791 voids. In 5% of hops the motion across the top is chiefly the host's, so the barrier of the guest's own step may differ. In 15 cases, a search twice as hard from another seed moved 90 solution energies by a mean of 0.24 eV (31% of their mean size): 22 down and 14 up by over 0.1 eV, and at worst by 2.0. It moved 88 barriers by a mean of 0.29 eV (22% of their mean size): 22 down and 24 up by over 0.1 eV, and at worst by 2.5. It moved those 15 cases' mean barriers by a mean of 0.16 eV (12% of their mean size). Going from the one k-point to the mesh moved 1309 barriers of voids and vacancies by a mean of 0.05 eV (5% of their mean size), and a 3×3×3 mesh then moved 16 voids' barriers by a mean of 0.02 eV (1% of their mean size). VASP's r²SCAN, on the same structures, differed from 23 barriers by a mean of 0.005 eV (0.5% of their mean size). The test of a top's order left 13 voids' barriers unchanged, 12 of them in metallic glasses. Three more, in trial cells of nitrides, gave no comparison, as the repeat found a lower start. No larger cell was tried.", "the_host": {"cells": "3 periodic cells with no surface, chosen from four or five for a low energy and no strong Bragg peak, though so small a cell can be partly ordered or demixed. Learned potentials quenched them from the melt (NEP89, under 1 GPa, at about 200 and 500 K/ps; PET-MAD-S 1.6 at about 300 K/ps), with springs to keep hot anions from pairing. The learned PET-MAD-S 1.6 annealed each briefly and kept whichever of 360 or more local disturbances, swaps of unlike atoms among them, lowered it, and r²SCAN relaxed it to about zero stress. Such a glass can still settle further, and a deposited film can be more porous, less pure or crystalline.", "atoms_in_a_cell": {"N": 56, "W": 56}, "in_r²SCAN_without_spin": {"density_g_cm3": 14.01, "one_cell's_rough_bulk_modulus_GPa": 280, "states_at_the_Fermi_level_per_eV_and_atom": 0.3, "mean_Bader_charges_e": {"N": -1.47, "W": 1.47}}}, "over_the_voids": {"solution_energy_eV": {"count": 6, "mean": {"r²SCAN": 0.84, "PBEsol": 0.61, "RPBE": 0.91}, "r²SCAN's_range": [-0.41, 1.63], "r²SCAN's_standard_error": 0.29, "methods'_agreement_beyond_0.05_eV": {"on_each_member's_sign": {"agree": 6, "disagree": 0}, "on_each_pair's_order": {"agree": 12, "disagree": 3}}}, "barrier_eV": {"count": 6, "mean": {"r²SCAN": 1.63, "PBEsol": 1.75, "RPBE": 1.56}, "r²SCAN's_range": [1.02, 2.43], "r²SCAN's_standard_error": 0.2, "methods'_agreement_beyond_0.05_eV": {"on_each_member's_sign": {"agree": 6, "disagree": 0}, "on_each_pair's_order": {"agree": 10, "disagree": 4, "too_close_to_tell": 1}}}, "top_over_the_element_eV": {"count": 6, "mean": {"r²SCAN": 2.47, "PBEsol": 2.36, "RPBE": 2.48}, "r²SCAN's_range": [1.41, 3.23], "r²SCAN's_standard_error": 0.26, "methods'_agreement_beyond_0.05_eV": {"on_each_member's_sign": {"agree": 6, "disagree": 0}, "on_each_pair's_order": {"agree": 13, "disagree": 1, "too_close_to_tell": 1}}}}, "voids": [{"cell": 1, "solution_energy_eV": {"r²SCAN": 0.8, "PBEsol": 0.65, "RPBE": 0.93}, "barrier_eV": {"r²SCAN": 2.43, "PBEsol": 2.33, "RPBE": 2.26}, "top_over_the_element_eV": {"r²SCAN": 3.23, "PBEsol": 2.99, "RPBE": 3.19}, "end_over_start_eV": {"r²SCAN": 2.37, "PBEsol": 2.21, "RPBE": 2.12}, "log10_of_the_hop's_rate_per_s": {"100 °C": {"r²SCAN": -20.0, "PBEsol": -18.6, "RPBE": -17.6, "spread": 2.4}, "400 °C": {"r²SCAN": -5.1, "PBEsol": -4.3, "RPBE": -3.7, "spread": 1.4}}, "in_r²SCAN": {"start's_distance_from_the_void_Å": 1.2, "at_the_start": {"neighbours": {"W": {"count": 7, "shortest_Å": 2.56, "mean_Å": 2.78}}, "charge_e": -0.79, "volume_Å³": 19.8, "moment_μB": 0.0, "atoms_near": "W 2.16 -0.40 1.31; N -0.87 1.34 -2.08; W -0.96 -2.30 0.90; W 1.30 1.10 -2.08; W -0.92 1.43 2.09; N 1.34 -1.02 -2.19; N -2.50 -1.11 0.48; W -0.66 2.67 -0.44; N 0.81 -1.94 1.96; N 2.81 0.73 -0.42; N -2.31 1.71 0.67; W 1.83 2.34 0.45; W -0.46 -0.77 -2.95; N 0.23 3.02 1.50; N -1.74 -0.34 2.93; N -0.60 -3.37 -0.53; N -2.29 -1.25 -2.31; W 0.16 -0.80 3.41"}, "host_atoms_displaced_over_1_Å_at_the_start": {"N": 1}, "rise_in_the_cell's_pressure_on_insertion_GPa": 2.23, "estimated_change_at_a_relaxed_volume_eV": {"solution_energy": -0.07, "barrier": -0.05}, "at_the_top": {"neighbours": {"N": {"count": 2, "shortest_Å": 2.13, "mean_Å": 2.17}, "W": {"count": 5, "shortest_Å": 2.54, "mean_Å": 2.79}}, "charge_e": -0.34, "volume_Å³": 20.7, "moment_μB": 0.0, "atoms_near": "N 0.72 -1.99 -0.24; N -2.17 -0.27 -0.37; W 2.33 0.82 0.57; W -0.49 2.27 1.05; W -1.33 -2.16 -0.41; N -1.61 0.82 2.11; W 0.21 0.41 2.91; N 3.10 -0.71 -0.56; N -1.96 2.63 -0.25; W 2.58 -1.92 0.97; N 1.47 0.19 -3.03; N -0.29 -1.57 3.06; W -3.22 1.14 0.98; N 2.76 1.98 -1.18"}, "moving_most_across_the_top": "W, 2.9 Å from the guest", "at_the_end": {"neighbours": {"N": {"count": 1, "shortest_Å": 2.04, "mean_Å": 2.04}, "W": {"count": 5, "shortest_Å": 2.45, "mean_Å": 2.67}}, "charge_e": -0.47, "volume_Å³": 20.7, "moment_μB": 0.0}, "jump_Å": 1.96, "neighbours_left_behind": 4, "other_atoms_that_moved_over_1_Å": ["N 1.9", "W 1.3", "N 1.2"], "band": [[0.0, 0.0], [0.1, 0.38], [0.2, 0.45], [0.3, 0.37], [0.3, 0.38], [0.4, 0.39], [0.9, 1.27], [1.2, 1.54], [1.3, 1.42], [1.4, 2.29], [2.0, 2.19]], "other_bands'_tops_eV": ["2.91 (unfinished)", "3.34 (unfinished)", "4.88 (unfinished)"], "moved_with_spin": false, "rise_in_the_cell's_pressure_from_start_to_top_GPa": 0.74}}, {"cell": 1, "solution_energy_eV": {"r²SCAN": 1.63, "PBEsol": 1.15, "RPBE": 1.62}, "barrier_eV": {"r²SCAN": 1.32, "PBEsol": 2.07, "RPBE": 1.55}, "top_over_the_element_eV": {"r²SCAN": 2.95, "PBEsol": 3.22, "RPBE": 3.16}, "end_over_start_eV": {"r²SCAN": 0.34, "PBEsol": 0.99, "RPBE": 0.49}, "log10_of_the_hop's_rate_per_s": {"100 °C": {"r²SCAN": -4.9, "PBEsol": -15.0, "RPBE": -8.0, "spread": 10.1}, "400 °C": {"r²SCAN": 3.3, "PBEsol": -2.3, "RPBE": 1.6, "spread": 5.6}}, "host_settled_by_eV": {"r²SCAN": 0.18}, "in_r²SCAN": {"start's_distance_from_the_void_Å": 0.3, "at_the_start": {"neighbours": {"N": {"count": 2, "shortest_Å": 2.06, "mean_Å": 2.17}, "W": {"count": 9, "shortest_Å": 2.63, "mean_Å": 2.88}}, "charge_e": -0.39, "volume_Å³": 16.3, "moment_μB": 0.0, "atoms_near": "N -1.73 0.61 -0.94; N 1.33 1.76 -0.60; W 1.35 -0.88 2.08; W -1.44 -1.56 1.58; W 1.71 -2.06 -0.59; N 0.37 -2.46 1.17; N 2.63 -0.61 0.52; W -1.82 -1.45 -1.48; W -0.48 2.10 -1.74; W -1.88 2.01 0.64; N -0.03 -2.34 -1.65; N 1.33 1.21 2.28; W 0.57 2.74 1.00; N -2.29 0.41 2.04; N 0.32 0.79 -3.09; N -2.93 -1.40 0.23; W 1.92 -0.03 -2.65; W -0.54 0.68 3.18; W 3.29 1.07 -0.38"}, "host_atoms_displaced_over_1_Å_at_the_start": {"N": 1}, "rise_in_the_cell's_pressure_on_insertion_GPa": 1.57, "estimated_change_at_a_relaxed_volume_eV": {"solution_energy": -0.03, "barrier": -0.08}, "at_the_top": {"neighbours": {"N": {"count": 2, "shortest_Å": 2.22, "mean_Å": 2.27}, "W": {"count": 8, "shortest_Å": 2.49, "mean_Å": 2.97}}, "charge_e": -0.5, "volume_Å³": 18.4, "moment_μB": 0.0, "atoms_near": "N -1.58 1.34 -0.79; N -0.07 -1.11 -2.04; W 2.23 -0.81 -0.77; W 1.13 0.00 2.23; W -1.95 -0.72 -1.54; W -1.42 -0.82 2.03; N 2.68 0.27 0.83; N -2.66 -0.86 0.41; N 1.27 2.63 -0.42; N 1.07 1.99 2.39; N 0.29 1.63 -2.92; W -0.48 2.93 -1.57; W -0.73 -3.27 0.45; N 2.03 -1.73 2.11; W 1.95 0.85 -2.68; N -2.48 1.23 2.03; W -1.92 2.74 0.76; N -1.97 -2.77 -1.14"}, "moving_most_across_the_top": "the guest", "at_the_end": {"neighbours": {"N": {"count": 1, "shortest_Å": 2.13, "mean_Å": 2.13}, "W": {"count": 7, "shortest_Å": 2.55, "mean_Å": 2.73}}, "charge_e": -0.85, "volume_Å³": 19.1, "moment_μB": 0.0}, "jump_Å": 2.38, "neighbours_left_behind": 7, "other_atoms_that_moved_over_1_Å": ["N 2.1"], "band": [[0.0, 0.0], [0.1, 0.94], [0.2, 0.83], [0.1, 0.89], [0.1, 0.86], [0.2, 0.96], [0.9], [1.8, 0.83], [2.0, 0.8], [2.2, 0.28], [2.4, 0.23]], "other_bands'_tops_eV": ["1.63", "1.71", "1.71", "1.71", "1.73", "1.77 (unfinished)", "1.98 (unfinished)"], "moved_with_spin": false, "rise_in_the_cell's_pressure_from_start_to_top_GPa": 1.31}}, {"cell": 2, "doubts": ["Some of these results are doubtful; see the notes after them."], "solution_energy_eV": {"r²SCAN": 1.47, "PBEsol": 1.23, "RPBE": 1.49}, "barrier_eV": {"r²SCAN": 1.02, "PBEsol": 0.89, "RPBE": 0.89}, "top_over_the_element_eV": {"r²SCAN": 2.48, "PBEsol": 2.12, "RPBE": 2.37}, "end_over_start_eV": {"r²SCAN": 0.85, "PBEsol": 0.82, "RPBE": 0.81}, "log10_of_the_hop's_rate_per_s": {"100 °C": {"r²SCAN": -0.8, "PBEsol": 0.9, "RPBE": 0.9, "spread": 1.7}, "400 °C": {"r²SCAN": 5.5, "PBEsol": 6.5, "RPBE": 6.5, "spread": 1.0}}, "host_settled_by_eV": {"r²SCAN": 0.56}, "in_r²SCAN": {"start's_distance_from_the_void_Å": 0.4, "at_the_start": {"neighbours": {"N": {"count": 1, "shortest_Å": 2.25, "mean_Å": 2.25}, "W": {"count": 6, "shortest_Å": 2.65, "mean_Å": 2.78}}, "charge_e": -0.44, "volume_Å³": 19.1, "moment_μB": 0.0, "atoms_near": "N 0.29 -1.89 -1.19; N -0.44 0.21 2.58; W 2.54 0.74 0.13; W -0.84 2.23 -1.18; N -2.29 1.40 0.12; N 1.81 -1.24 1.56; W -0.96 1.96 1.61; N 0.06 1.11 -2.58; W 1.08 -0.59 -2.57; W 2.03 -2.00 -0.26; W -2.91 -0.45 0.39; N 1.73 2.30 1.11; N -2.46 -1.90 -0.76; N -0.65 -2.73 1.56; N 2.88 -0.58 -1.58; W 0.45 -1.63 3.09; W -1.02 -3.38 -0.41"}, "host_atoms_displaced_over_1_Å_at_the_start": {"N": 2}, "rise_in_the_cell's_pressure_on_insertion_GPa": 1.59, "estimated_change_at_a_relaxed_volume_eV": {"solution_energy": -0.11, "barrier": -0.04}, "at_the_top": {"neighbours": {"N": {"count": 2, "shortest_Å": 2.08, "mean_Å": 2.1}, "W": {"count": 6, "shortest_Å": 2.63, "mean_Å": 2.8}}, "charge_e": -0.15, "volume_Å³": 18.5, "moment_μB": 0.0, "atoms_near": "N -1.29 -1.22 1.09; N 1.62 -1.33 0.21; N -1.70 1.11 -1.61; W 2.37 0.15 -1.12; W -1.77 0.41 1.97; W 0.11 1.20 -2.43; N 1.56 2.00 -1.10; W -2.21 -0.85 -1.47; N -0.78 2.13 1.70; N -0.49 -1.49 -2.44; W 0.19 -2.76 1.06; W 0.49 2.96 0.33"}, "moving_most_across_the_top": "the guest", "at_the_end": {"neighbours": {"N": {"count": 3, "shortest_Å": 2.09, "mean_Å": 2.16}, "W": {"count": 6, "shortest_Å": 2.59, "mean_Å": 2.82}}, "charge_e": 0.02, "volume_Å³": 17.4, "moment_μB": 0.0}, "jump_Å": 2.31, "neighbours_left_behind": 3, "other_atoms_that_moved_over_1_Å": ["N 1.3"], "band": [[0.0, 0.0], [0.3, 0.55], [0.8, 0.58], [1.2, 0.77], [1.6, 1.01], [2.0, 1.08], [2.3, 0.93]], "other_bands'_tops_eV": ["1.42", "1.46", "1.32 (to no well)", "1.69 (unfinished)", "1.77 (unfinished)"], "moved_with_spin": false, "rise_in_the_cell's_pressure_from_start_to_top_GPa": 0.41}, "notes_on_the_results": {"doubts": ["The host settled by 0.6 eV around this guest, so its cell is no longer quite the one that other guests met."]}}, {"cell": 2, "doubts": ["Some of these results are doubtful; see the notes after them."], "solution_energy_eV": {"r²SCAN": 0.83, "PBEsol": 0.45, "RPBE": 0.99}, "barrier_eV": {"r²SCAN": 1.73, "PBEsol": 2.05, "RPBE": 1.66}, "top_over_the_element_eV": {"r²SCAN": 2.56, "PBEsol": 2.5, "RPBE": 2.65}, "end_over_start_eV": {"r²SCAN": 0.71, "PBEsol": 1.13, "RPBE": 0.64}, "log10_of_the_hop's_rate_per_s": {"100 °C": {"r²SCAN": -10.5, "PBEsol": -14.8, "RPBE": -9.5, "spread": 5.3}, "400 °C": {"r²SCAN": 0.2, "PBEsol": -2.2, "RPBE": 0.7, "spread": 2.9}}, "host_settled_by_eV": {"r²SCAN": 1.19}, "in_r²SCAN": {"start's_distance_from_the_void_Å": 0.7, "at_the_start": {"neighbours": {"N": {"count": 3, "shortest_Å": 2.25, "mean_Å": 2.36}, "W": {"count": 7, "shortest_Å": 2.56, "mean_Å": 2.82}}, "charge_e": -0.49, "volume_Å³": 17.7, "moment_μB": 0.0, "atoms_near": "N -0.32 2.23 0.11; N 0.96 -1.85 -1.03; N -0.54 0.23 -2.43; W -1.81 1.44 1.10; W 1.10 -0.24 2.33; W 2.56 -0.67 -0.73; W -2.25 -1.58 0.14; W 0.58 -2.55 0.86; N -2.22 -0.47 1.95; W 1.65 2.53 0.17; N 1.69 1.69 1.97; N -3.05 0.53 -0.33; N 2.87 1.23 -0.66; N -2.13 -1.73 -1.85; W -0.17 -1.77 -2.80; W 0.95 1.12 -3.17; N 1.09 2.75 -1.98"}, "host_atoms_displaced_over_1_Å_at_the_start": {"W": 1}, "rise_in_the_cell's_pressure_on_insertion_GPa": 1.37, "estimated_change_at_a_relaxed_volume_eV": {"solution_energy": -0.02, "barrier": -0.13}, "at_the_top": {"neighbours": {"N": {"count": 1, "shortest_Å": 2.46, "mean_Å": 2.46}, "W": {"count": 5, "shortest_Å": 2.51, "mean_Å": 2.77}}, "charge_e": -0.58, "volume_Å³": 20.8, "moment_μB": 0.0, "atoms_near": "N 0.23 -1.01 -2.23; W 0.98 0.72 2.20; W -0.89 -2.20 -0.94; W 2.00 -0.14 -1.63; N 1.16 2.26 0.73; N -2.72 0.37 0.50; N -0.79 2.55 -1.09; W -2.11 -1.40 1.38; N 2.76 0.03 1.33; N -0.77 1.24 2.76; W -2.97 -0.76 -1.24; N 2.18 1.76 -1.87; W -2.56 2.29 -0.51; W 1.03 3.16 -1.03"}, "moving_most_across_the_top": "the guest", "at_the_end": {"neighbours": {"W": {"count": 6, "shortest_Å": 2.55, "mean_Å": 2.66}}, "charge_e": -0.97, "volume_Å³": 21.1, "moment_μB": 0.0}, "jump_Å": 3.08, "neighbours_left_behind": 7, "other_atoms_that_moved_over_1_Å": ["N 1.6", "W 1.4", "W 1.1", "N 1.0"], "band": [[0.0, 0.0], [0.1, 0.65], [0.3, 0.67], [0.6, 0.62], [0.9, 0.73], [1.1, 1.08], [1.4, 1.53], [1.7, 1.69], [2.3, 1.36], [2.8, 0.78], [3.1, 0.73]], "band's_warnings": ["neb_end_point"], "other_bands'_tops_eV": ["2.09 (unfinished)", "2.17 (unfinished)", "2.37 (unfinished)", "2.64 (unfinished)", "2.86 (unfinished)"], "moved_with_spin": false, "rise_in_the_cell's_pressure_from_start_to_top_GPa": 2.01}, "notes_on_the_results": {"doubts": ["The host settled by 1.2 eV around this guest, so its cell is no longer quite the one that other guests met."]}}, {"cell": 3, "doubts": ["Some of these results are doubtful; see the notes after them."], "solution_energy_eV": {"r²SCAN": 0.74, "PBEsol": 0.56, "RPBE": 0.68}, "barrier_eV": {"r²SCAN": 1.45, "PBEsol": 1.52, "RPBE": 1.59}, "top_over_the_element_eV": {"r²SCAN": 2.19, "PBEsol": 2.08, "RPBE": 2.27}, "end_over_start_eV": {"r²SCAN": 0.35, "PBEsol": 0.37, "RPBE": 0.44}, "log10_of_the_hop's_rate_per_s": {"100 °C": {"r²SCAN": -6.7, "PBEsol": -7.7, "RPBE": -8.6, "spread": 1.9}, "400 °C": {"r²SCAN": 2.3, "PBEsol": 1.8, "RPBE": 1.3, "spread": 1.0}}, "in_r²SCAN": {"start's_distance_from_the_void_Å": 1.2, "at_the_start": {"neighbours": {"N": {"count": 2, "shortest_Å": 2.3, "mean_Å": 2.35}, "W": {"count": 7, "shortest_Å": 2.64, "mean_Å": 2.81}}, "charge_e": -0.59, "volume_Å³": 18.6, "moment_μB": 0.0, "atoms_near": "N -1.14 1.03 -1.71; N 2.00 -1.17 -0.59; W 0.13 -0.92 2.48; W -1.41 -2.31 -0.48; W -0.98 2.54 -0.39; W 0.82 1.63 2.08; W -2.58 0.12 1.13; W 2.68 -0.18 1.03; N -0.54 -2.53 1.39; N -1.11 0.70 2.74; N 0.99 2.74 -0.95; W 0.94 -2.10 -2.06; N -0.95 -1.58 -2.48; N -2.91 -0.93 -0.57; N 2.42 1.90 0.79; N 1.44 -0.07 -2.99; N -0.50 3.05 1.60; W -0.61 0.20 -3.46"}, "host_atoms_displaced_over_1_Å_at_the_start": {"N": 1}, "rise_in_the_cell's_pressure_on_insertion_GPa": 3.64, "estimated_change_at_a_relaxed_volume_eV": {"solution_energy": -0.2, "barrier": 0.01}, "at_the_top": {"neighbours": {"N": {"count": 1, "shortest_Å": 2.34, "mean_Å": 2.34}, "W": {"count": 7, "shortest_Å": 2.6, "mean_Å": 2.88}}, "charge_e": -0.56, "volume_Å³": 19.8, "moment_μB": 0.0}, "moving_most_across_the_top": "W, 3.1 Å from the guest", "at_the_end": {"neighbours": {"N": {"count": 2, "shortest_Å": 2.0, "mean_Å": 2.02}, "W": {"count": 5, "shortest_Å": 2.6, "mean_Å": 2.74}}, "charge_e": -0.22, "volume_Å³": 19.1, "moment_μB": 0.0}, "jump_Å": 2.04, "neighbours_left_behind": 6, "other_atoms_that_moved_over_1_Å": ["W 1.8", "W 1.1", "N 1.1"], "band": [[0.0, 0.0], [0.2, 1.26], [0.6], [0.2, 1.3], [0.5, 1.18], [1.5, 0.66], [1.8, 0.08], [1.6, 0.51], [1.5, 0.79], [1.8, 1.22], [2.0, 0.58]], "band's_warnings": ["neb_end_point"], "other_bands'_tops_eV": ["2.93 (unfinished)", "2.45 (unfinished)", "3.38 (unfinished)"], "moved_with_spin": false, "rise_in_the_cell's_pressure_from_start_to_top_GPa": -0.11}, "notes_on_the_results": {"doubts": ["The motion across the top is chiefly that of other atoms, so the barrier of the hopping atom's own step may differ."]}}, {"cell": 3, "solution_energy_eV": {"r²SCAN": -0.41, "PBEsol": -0.4, "RPBE": -0.22}, "barrier_eV": {"r²SCAN": 1.83, "PBEsol": 1.66, "RPBE": 1.43}, "top_over_the_element_eV": {"r²SCAN": 1.41, "PBEsol": 1.25, "RPBE": 1.22}, "end_over_start_eV": {"r²SCAN": 1.69, "RPBE": 1.25}, "log10_of_the_hop's_rate_per_s": {"100 °C": {"r²SCAN": -11.8, "PBEsol": -9.5, "RPBE": -6.4, "spread": 5.4}, "400 °C": {"r²SCAN": -0.5, "PBEsol": 0.7, "RPBE": 2.4, "spread": 2.9}}, "host_settled_by_eV": {"r²SCAN": 0.14}, "in_r²SCAN": {"start's_distance_from_the_void_Å": 2.1, "at_the_start": {"neighbours": {"N": {"count": 2, "shortest_Å": 2.16, "mean_Å": 2.17}, "W": {"count": 7, "shortest_Å": 2.64, "mean_Å": 2.77}}, "charge_e": -0.64, "volume_Å³": 19.0, "moment_μB": 0.0, "atoms_near": "N -1.38 -1.53 -0.64; N 0.74 0.69 -1.93; W -2.30 -0.87 0.96; W 0.33 -2.66 -0.28; W 2.36 1.10 -0.84; W -0.35 2.38 -1.37; W -0.07 2.28 1.60; W 0.54 -1.09 2.54; N 1.14 2.68 0.05; W -2.35 1.78 0.37; N 0.12 0.99 3.08; N 2.47 -0.59 2.13; N -1.44 -1.62 2.52; N 0.83 -2.88 1.54; W 3.33 -1.09 0.30; N -3.56 0.26 -0.46"}, "host_atoms_displaced_over_1_Å_at_the_start": {"N": 1, "W": 1}, "rise_in_the_cell's_pressure_on_insertion_GPa": 2.46, "estimated_change_at_a_relaxed_volume_eV": {"solution_energy": -0.11, "barrier": -0.16}, "at_the_top": {"neighbours": {"N": {"count": 2, "shortest_Å": 2.0, "mean_Å": 2.17}, "W": {"count": 5, "shortest_Å": 2.55, "mean_Å": 2.73}}, "charge_e": -0.34, "volume_Å³": 19.8, "moment_μB": 0.0, "atoms_near": "N -1.06 1.41 -0.94; N 0.55 -2.24 0.38; W 1.98 -0.71 1.44; W -1.41 -2.09 0.72; W -0.70 -0.98 -2.45; W 0.65 2.60 -0.72; N 1.18 -0.64 -2.61; W 2.64 -0.27 -1.38; N -2.90 -0.79 0.16; N 1.93 1.57 -1.77; N 0.77 0.04 3.12; N -1.42 -2.53 -1.41; N 2.00 2.72 0.77; N -0.58 3.33 0.90; N -0.87 -2.25 2.58"}, "moving_most_across_the_top": "N, 2.3 Å from the guest", "at_the_end": {"neighbours": {"N": {"count": 2, "shortest_Å": 1.95, "mean_Å": 2.01}, "W": {"count": 5, "shortest_Å": 2.57, "mean_Å": 2.74}}, "charge_e": -0.18, "volume_Å³": 19.0, "moment_μB": 0.0}, "jump_Å": 2.01, "neighbours_left_behind": 6, "other_atoms_that_moved_over_1_Å": ["W 1.1"], "band": [[0.0, 0.0], [0.1, 0.11], [0.4, 0.28], [0.8, 0.52], [0.8, 0.48], [0.8, 0.84], [1.0, 1.11], [1.7, 1.56], [2.0, 1.78], [2.0, 1.55]], "proposed_paths_that_gave_no_band": 3, "moved_with_spin": false, "rise_in_the_cell's_pressure_from_start_to_top_GPa": 1.6}}], "run_times": ["a search for paths on the learned potential PET-MAD-S 1.6 (113 atoms): 4,680 s on 16 vCPUs (AMD EPYC).", "r²SCAN relaxations and elastic bands in our DFT code, for a guest in a void, 24 runs (113 atoms): 15 to 194 s each on one H200.", "searches for saddles and their ends with a learned potential, and not DFT, 13 runs (113 atoms): 59 to 190 s each on one shared H100.", "searches for lower electronic states, and single points in r²SCAN, PBEsol and RPBE, in our DFT code, 8 runs (112 to 113 atoms): 29 to 93 s each on one H200.", "a search for paths on the learned potential PET-MAD-S 1.6, 6 runs (113 atoms): 1,214 to 4,738 s each on 4 vCPUs (AMD EPYC).", "r²SCAN relaxations and elastic bands in our DFT code, for a guest in a void, 3 runs (113 atoms): 28 to 57 s each on one H100.", "searches for lower electronic states, and single points in r²SCAN, PBEsol and RPBE, in our DFT code, 4 runs (112 to 113 atoms): 31 to 91 s each on one H100.", "searches for lower electronic states, and single points in r²SCAN, PBEsol and RPBE, in our DFT code (112 atoms): 500 s on 16 vCPUs (AMD EPYC).", "r²SCAN relaxation of an element's crystal in our DFT code (1 atoms): 10 s on 8 vCPUs (AMD EPYC).", "PBEsol relaxation of an element's crystal in our DFT code (1 atoms): 7 s on 8 vCPUs (AMD EPYC).", "RPBE relaxation of an element's crystal in our DFT code (1 atoms): 7 s on 8 vCPUs (AMD EPYC)."]}